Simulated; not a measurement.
{"formula": "HfTiO4", "space_group": "I4_1/a", "property": "point defect", "of": {"defect": "Al on Hf's site"}, "method": {"name": "HSE06 supercell at one k-point, with the atoms held where r²SCAN left them after a search in PBEsol, and corrected for its size", "program": "VASP 6.6.1, with our DFT code for the band gap and the permittivities, and pydefect 0.10.1 for the correction", "known_error": "Only two deep acceptors' levels were checked, which were 0.06 and 0.13 eV deeper than measured; it binds localised holes less deeply than our study in r²SCAN, by up to 2 eV in the widest gaps."}, "notes": ["Charges from +1 to −1 were calculated, in a supercell of 96 atoms whose images lie 9.9 Å apart. There, at one mean-value k-point, away from Γ, VASP relaxed ten defect structures with PBEsol, and then, with r²SCAN, the best at each charge that the defect held. A relaxation stops, often at its first step in the second functional, once it is predicted to gain under 4 meV more in the first or 8 meV in the second, and that gain is counted. One that runs out of steps may have up to 50 meV left. The size correction (after Kumagai and Oba) uses a static permittivity of 16 to 34 by axis.", "VASP then ran HSE06 on three of the defect's structures and on the perfect cell, with the atoms held. Those are the states that were stable in r²SCAN or might become so, and the hybrid hasn't tested any other charge. The valence-band top is the perfect cell's highest level, moved by r²SCAN's step from its k-point to the true top, and the gap of 5.0 eV is HSE06's by our DFT code. These values leave out spin–orbit coupling, which hardly changes the ground state's gap.", "This Al has no valence electron left to give once the defect's charge is −1, so at +1 the further holes are on the host's atoms. Only the nearest neighbours are listed, so longer bonds may be left out.", "In such a compound of Ti, HSE06's gap may be too wide as well as too narrow, and the levels' depths err with it.", "The remaining notes are on the crystal's structure and ground state.", "In a wide-gap oxide of Ti, V, Nb, Ta, Mo or W, the gap in r²SCAN is typically 0 to 15% below the measured edge of absorption, by our tests."], "caution": "Some of these results are doubtful; see the notes after them.", "structure": {"origin_choice": 2, "cell": {"a": 4.944, "c": 10.421}, "sites": [["Hf", "4a", 0, 0.25, 0.125], ["Ti", "4b", 0, 0.25, 0.625], ["O", "16f", 0.1862, 0.0172, 0.2885]], "relaxed_in": "r²SCAN", "starting_structure": "a calculated one from the Alexandria database"}, "values": {"host_band_gap_eV": 4.97, "stable_charges": [1, -1], "further_charges_may_be_stable": true, "transition_levels": [{"charges": "+1/-1", "above_valence_band_eV": 0.92, "below_conduction_band_eV": 4.05}]}, "ground_state": {"method": "r²SCAN", "program": "our DFT code", "energy_above_hull_meV_per_atom": 19, "magnetic_order": "none"}, "notes_on_the_results": {"notes": ["As the Fermi level rises through the gap, the defect's charge goes from +1 to −1. (+1/−1) lies 0.92 eV above the valence-band top and 4.05 eV below the conduction-band bottom. It takes more than one electron at once, but there the charge 0 lies 0.07 eV higher, so near that a negative U isn't shown.", "Counting from the valence-band top, the study from r²SCAN's energies, in the same gap, has (+1/0) unsettled at 0.60 eV; (0/−1) at 0.88 eV. That study's energy at a charge of 0 isn't plain r²SCAN's, whose self-interaction tends to spread a carrier. The trapped hole's energy is taken from its orbital, as calculated in the same structure without that carrier.", "At a charge of −1, it has 6 O at 1.95 to 1.98 Å, where Hf had 8 O at 2.13 to 2.25 Å (of which 2 O are now 3.01 Å away), and lies 0.4 Å off the site. At a charge of +1, it has 6 O at 1.88 to 1.99 Å, where Hf had 8 O at 2.13 to 2.25 Å (of which 2 O are now 2.74 to 3.05 Å away), and lies 0.5 Å off the site, and one O atom has moved 1.3 Å off its site, and two O have formed a bond of 1.50 Å.", "At a charge of +1, HSE06 leaves a force of 1.3 eV/Å, net of any in the perfect cell, on an atom, so that state might gain up to some tenths of an eV by relaxing. With self-interaction taken out, the study in r²SCAN traps a hole 0.88 eV from the valence-band top, at a charge of 0. Methods can differ by half an eV or more on such a carrier, even on one structure."]}, "run_times": {"this_property": ["Our DFT code, r²SCAN single point (12 atoms, 75 k-points): 7 s on 4 vCPUs (Intel Xeon).", "Our DFT code, HSE06 single point with band energies (12 atoms, 4×4×4 k-mesh, bands at 3 k-points): 39 s on 16 vCPUs (AMD EPYC).", "Our DFT code, r²SCAN single point with band energies (12 atoms, 147 k-points, bands at 4 k-points): 9 s on 4 vCPUs (AMD EPYC).", "Our DFT code, r²SCAN DFPT Γ-point phonons, permittivity and Born charges with their ground state (12 atoms, 75 k-points, further k-points of its own for the field's response): 19 s on 16 vCPUs (AMD EPYC).", "pydefect, finite-size charge corrections, 20 runs: 2 to 5 s each on 4 vCPUs, summing to 66 s.", "Its runs, timed or not, include those on the perfect crystal, and the semilocal search for the defect's structures."]}}